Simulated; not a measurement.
{"series": "Permittivity and gap: anatase TiO₂ with 1 B for Ti in 8 formula units, made neutral, in the lowest arrangement found, stress-free", "what_changes": "what makes it neutral", "about": "These values are gathered from the members' own records, and the series may have further members that aren't given here. A pair of members is compared in the methods that have both. The methods disagree on it if two put it in opposite orders, each by more than any stated margin, and it's otherwise too close to tell if one is within that margin. Signs are counted likewise. A percentage is null where the mean size is within the margin. Agreement between methods doesn't show that they're right.", "quantities": [{"quantity": "1000 over the mean static permittivity", "methods_and_checks": ["DFT in VASP at 0 K, in small ordered cells, from structures that the learned potential PET-MAD proposed. Each functional has its own relaxations. A ferroelectric cell's permittivity is that of one frozen domain. So a dopant or strain that makes it more polar can lower it here, and yet raise it at room temperature, by bringing the Curie point nearer. No such permittivity has a check against measurements. Of the checks against measurements that bear on such cells, r²SCAN+rVV10 passed 1 and missed 3, as the members' records say. It missed the check of changes with doping and alloying. A doped cell is one arrangement in one shape of cell, either of which can decide the sign of a change."], "members": [{"member": "1 F for O", "note": "By formal charges, its ions' shifts give a polarisation in µC/cm² of 22.2 in r²SCAN+rVV10, 21.9 in PBEsol and 22.6 in the LDA. Its own record lists a doubt.", "r²SCAN+rVV10": 27.8, "PBEsol": 25.5, "LDA": 29.8}, {"member": "1 Ta for Ti", "note": "By formal charges, its ions' shifts give a polarisation in µC/cm² of 21.3 in r²SCAN+rVV10, 21.1 in PBEsol and 21.8 in the LDA. Its own record lists a doubt.", "r²SCAN+rVV10": 27.9, "PBEsol": 25.1, "LDA": 29.4}, {"member": "1 interstitial H", "note": "By formal charges, its ions' shifts give a polarisation in µC/cm² of 25.9 in r²SCAN+rVV10, 26.1 in PBEsol and 26.6 in the LDA. Its own record lists a doubt.", "r²SCAN+rVV10": 25.3, "PBEsol": 23.2, "LDA": 28.1}], "agreement": {"margin": 0.4, "all methods": {"on_each_member's_sign": {"agree": 3, "disagree": 0}, "on_each_pair's_order": {"agree": 2, "disagree": 0, "too_close_to_tell": 1}}, "PBEsol against r²SCAN+rVV10": {"on_each_member's_sign": {"agree": 3, "disagree": 0}, "on_each_pair's_order": {"agree": 2, "disagree": 0, "too_close_to_tell": 1}, "mean_difference": -2.4, "mean_absolute_difference_as_percent_of_the_mean_size": 8.9, "mean_absolute_difference_in_changes_between_members_as_percent_of_their_mean_size": 26.9}, "LDA against r²SCAN+rVV10": {"on_each_member's_sign": {"agree": 3, "disagree": 0}, "on_each_pair's_order": {"agree": 2, "disagree": 0, "too_close_to_tell": 1}, "mean_difference": 2.1, "mean_absolute_difference_as_percent_of_the_mean_size": 7.8, "mean_absolute_difference_in_changes_between_members_as_percent_of_their_mean_size": 50.0}}}, {"quantity": "the permittivity between fields of ±1 MV/cm along the most polarisable axis", "methods_and_checks": ["DFT in VASP at 0 K, in small ordered cells, from structures that the learned potential PET-MAD proposed. Each functional has its own relaxations. Of the checks against measurements that bear on such cells, r²SCAN+rVV10 passed none and missed 1, as the members' records say. A doped cell is one arrangement in one shape of cell, either of which can decide the sign of a change."], "members": [{"member": "1 F for O", "note": "Its own record lists a doubt.", "r²SCAN+rVV10": 46.9, "PBEsol": 51.2, "LDA": 42.7}, {"member": "1 Ta for Ti", "note": "Its own record lists a doubt.", "r²SCAN+rVV10": 43.4, "PBEsol": 48.5, "LDA": 40.7}, {"member": "1 interstitial H", "note": "Its own record lists a doubt.", "r²SCAN+rVV10": 50.0, "PBEsol": 54.6, "LDA": 44.2}], "agreement": {"margin": 1.3, "all methods": {"on_each_member's_sign": {"agree": 3, "disagree": 0}, "on_each_pair's_order": {"agree": 3, "disagree": 0}}, "PBEsol against r²SCAN+rVV10": {"on_each_member's_sign": {"agree": 3, "disagree": 0}, "on_each_pair's_order": {"agree": 3, "disagree": 0}, "mean_difference": 4.67, "mean_absolute_difference_as_percent_of_the_mean_size": 10.0, "mean_absolute_difference_in_changes_between_members_as_percent_of_their_mean_size": 12.1}, "LDA against r²SCAN+rVV10": {"on_each_member's_sign": {"agree": 3, "disagree": 0}, "on_each_pair's_order": {"agree": 3, "disagree": 0}, "mean_difference": -4.23, "mean_absolute_difference_as_percent_of_the_mean_size": 9.1, "mean_absolute_difference_in_changes_between_members_as_percent_of_their_mean_size": 47.0}}}, {"quantity": "the gap, in eV", "methods_and_checks": ["DFT in VASP at 0 K, in small ordered cells, from structures that the learned potential PET-MAD proposed. Each functional has its own relaxations, but for the hybrids and any G₀W₀, which are on the r²SCAN+rVV10 structures. Of the checks against measurements that bear on such cells, HSE06 passed 1 and missed none, as the members' records say. A doped cell is one arrangement in one shape of cell, either of which can decide the sign of a change."], "members": [{"member": "1 F for O", "note": "Its own record lists a doubt.", "r²SCAN+rVV10": 2.61, "PBEsol": 2.21, "LDA": 2.17, "HSE06": 3.78, "dielectric-dependent hybrid": 3.81}, {"member": "1 Ta for Ti", "note": "Its own record lists a doubt.", "r²SCAN+rVV10": 2.67, "PBEsol": 2.24, "LDA": 2.24, "HSE06": 3.81, "dielectric-dependent hybrid": 3.82}, {"member": "1 interstitial H", "note": "Its own record lists a doubt.", "r²SCAN+rVV10": 2.52, "PBEsol": 2.13, "LDA": 2.1, "HSE06": 3.63, "dielectric-dependent hybrid": 3.63}], "agreement": {"margin": 0.02, "all methods": {"on_each_member's_sign": {"agree": 3, "disagree": 0}, "on_each_pair's_order": {"agree": 2, "disagree": 0, "too_close_to_tell": 1}}, "PBEsol against r²SCAN+rVV10": {"on_each_member's_sign": {"agree": 3, "disagree": 0}, "on_each_pair's_order": {"agree": 3, "disagree": 0}, "mean_difference": -0.407, "mean_absolute_difference_as_percent_of_the_mean_size": 15.6, "mean_absolute_difference_in_changes_between_members_as_percent_of_their_mean_size": 26.7}, "LDA against r²SCAN+rVV10": {"on_each_member's_sign": {"agree": 3, "disagree": 0}, "on_each_pair's_order": {"agree": 3, "disagree": 0}, "mean_difference": -0.43, "mean_absolute_difference_as_percent_of_the_mean_size": 16.5, "mean_absolute_difference_in_changes_between_members_as_percent_of_their_mean_size": 13.3}, "HSE06 against r²SCAN+rVV10": {"on_each_member's_sign": {"agree": 3, "disagree": 0}, "on_each_pair's_order": {"agree": 3, "disagree": 0}, "mean_difference": 1.14, "mean_absolute_difference_as_percent_of_the_mean_size": 43.8, "mean_absolute_difference_in_changes_between_members_as_percent_of_their_mean_size": 40.0}, "dielectric-dependent hybrid against r²SCAN+rVV10": {"on_each_member's_sign": {"agree": 3, "disagree": 0}, "on_each_pair's_order": {"agree": 2, "disagree": 0, "too_close_to_tell": 1}, "mean_difference": 1.15, "mean_absolute_difference_as_percent_of_the_mean_size": 44.4, "mean_absolute_difference_in_changes_between_members_as_percent_of_their_mean_size": 60.0}}}]}